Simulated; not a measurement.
{"property": "migration barrier of a dopant or an impurity", "host": "Ga2O3", "host_structure": "β-phase", "guest": "Mn", "defect": "interstitial Mn", "charge": 2, "unpaired_electrons": 5, "choice_of_charge": "A rough first look in r²SCAN tried the charges +3, +2, +1 and 0. This one was taken as the lowest of those over part of the gap. It needn't be the stable one at a given Fermi level.", "definition": "The highest point of the lowest path that was found on which the guest can travel without end in at least one direction, counted from the defect's lowest form (a form is a relaxed local minimum), at a fixed charge and spin. As for diffusion in equilibrium, the path needn't pass through that form, though a guest that starts there has to get out of it first. The guest may take a host atom's site while that atom stays beside it (within 3.3 Å for the lowest form, unless the path has a lower one, and about 4.5 Å on the way, or 0.3 Å more in the larger cell). It leaves out the energy to form the defect, and any trapping at others.", "method": "Plane-wave PAW DFT in our DFT code, on the host's r²SCAN lattice, with the supercell fixed and all atoms free. Forms were relaxed from many starts and joined by climbing-image elastic bands, in r²SCAN at 420 eV, in 90 sites with one mean-value k-point. The search then went on from its low forms and hops in 240 sites with one mean-value k-point. In all it took 169 relaxations and 124 bands in r²SCAN. r²SCAN's barrier is from single points on the deciding structures, at 520 eV with 2×2×2 k-points. HSE06's adds to each of those the change from r²SCAN to HSE06 in the 90-site cell, where both relaxed the forms and the bands. HSE06 had no search of its own. The number of unpaired electrons was held, and a path on which it changes could be lower. A charged cell has a uniform background, and no correction, which would nearly cancel in a barrier. There is no zero-point, thermal, spin–orbit or added dispersion term.", "known_errors": "Against measured barriers of interstitials, r²SCAN missed 13 in covalent semiconductors, mostly silicon, by 0.11 eV on average (at worst 0.75 too low); 5 of H, Li and He in TiO₂, SnO₂ and In₂O₃ by 0.42 eV on average (at worst 1.15 too low); and 10 loosely measured ones, most in nitrides, by 0.43 eV on average (at worst 1.15 too low). HSE06 did about as well. None was of a halogen or in HfO₂, ZrO₂ or Al₂O₃, and a measured barrier can include trapping or be along a harder direction. The search can miss a lower form or path. A second one, with other random starts and twice the effort, moved 3 of 97 barriers by over 0.1 eV. VASP, on the same structures, came within 0.02 eV of 18 r²SCAN barriers of closed-shell defects in hosts with a gap, on average, and 0.11 at worst.", "migration_barrier_eV": {"r2SCAN": 0.61, "HSE06": 0.72}, "r2SCAN_barrier_is_for_travel": "along [0 1 0]", "directions": {"about": "These are r²SCAN's as relaxed, and those by extent count from form A. Directions and planes are in the conventional cell, and stand for their equivalents, which together may span more dimensions than one path does. All but the lowest had a lighter search, and so are upper bounds.", "r2SCAN_barriers_by_extent_of_travel_eV": {"along [0 1 0]": 0.61, "within the (2 0 -1) plane": 1.31, "in all three dimensions": 1.41}}, "path": {"about": "Structures and energies here are r²SCAN's as relaxed, before the final single points, and energies count from form A. A letter stands for all of a form's copies by symmetry, and a hop may be taken either way. Up to five of the lowest forms are listed, with those on the path. Other atoms than those named may lie well off their sites.", "forms": {"A": {"r2SCAN_energy_eV": 0.0, "is": "Mn between the sites. Nearest to the guest are 4 O at 1.91 to 2.04 Å."}, "B": {"r2SCAN_energy_eV": 0.01, "is": "Mn 0.7 Å from a site of Ga, with a displaced Ga atom 2.6 Å from it. Nearest to the guest are 3 O at 1.90 to 2.03 Å."}, "C": {"r2SCAN_energy_eV": 0.04, "is": "Mn 0.8 Å from a site of Ga, with a displaced Ga atom 2.6 Å from it. Nearest to the guest are 3 O at 1.91 to 2.01 Å."}, "D": {"r2SCAN_energy_eV": 0.05, "is": "Mn between the sites, with a displaced Ga atom 2.6 Å from it. Nearest to the guest are 3 O at 1.89 to 1.99 Å and 1 O at 2.27 Å."}, "E": {"r2SCAN_energy_eV": 0.2, "is": "Mn between the sites. Nearest to the guest are 4 O at 1.83 to 2.09 Å."}, "F": {"r2SCAN_energy_eV": 0.32, "is": "Mn between the sites. Nearest to the guest are 4 O at 1.89 to 2.13 Å."}}, "hops": [{"hop": 1, "between": ["A", "F"], "largest_moves": "Ga by 1.0 Å and Mn by 0.5 Å", "r2SCAN_energies_along_it_eV": [0.0, 0.15, 0.43, 0.36, 0.32]}, {"hop": 2, "between": ["F", "F"], "largest_moves": "Mn by 1.7 Å", "r2SCAN_energies_along_it_eV": [0.32, 0.41, 0.61, 0.42, 0.32], "is_the_highest": true}], "a_sequence_of_hops_that_repeats": [1, 2, 1], "at_the_highest_saddle": "Nearest to the guest are 2 O at 1.85 to 1.87 Å and 1 O at 2.30 Å."}, "r2SCAN_as_relaxed_by_sites_in_the_supercell_eV": {"90": 0.65, "240": 0.61, "90, for the larger cell's form and saddle": 0.62}, "structures": {"about": "The cells are the host's r²SCAN ones. The atoms are those within 4.5 Å of the guest, in Å from it, as r²SCAN relaxed them. The saddle needn't lie beside the lowest form.", "space_group": "C2/m (12)", "conventional_cell_ang": [[12.255, 0.0, 0.0], [0.0, 3.039, 0.0], [-1.386, 0.0, 5.64]], "supercell_ang": [[13.641, 0.0, -5.64], [-2.772, 9.117, 11.281], [-2.772, -9.117, 11.281]], "lowest_form": ["Mn 0.00 0.00 0.00", "O -1.32 0.00 1.38", "O 0.00 0.00 -1.93", "O 1.39 -1.48 0.06", "O 1.39 1.48 0.06", "Ga 2.01 0.00 -1.50", "Ga -2.65 0.00 0.09", "Ga 1.87 -1.53 1.87", "Ga 1.87 1.53 1.87", "O -2.59 -1.55 -0.84", "O -2.59 1.55 -0.84", "Ga -1.47 -1.57 2.59", "Ga -1.47 1.57 2.59", "Ga -1.52 -3.01 -0.50", "Ga -1.52 3.02 -0.50", "O -1.11 -2.99 1.30", "O -1.11 2.99 1.30", "O 0.46 -1.49 3.11", "O 0.46 1.49 3.11", "O -0.17 -3.00 -1.78", "O -0.17 3.00 -1.78", "O 2.83 0.00 2.13", "Ga -0.03 -1.50 -3.24", "Ga -0.03 1.51 -3.24", "O 1.96 -1.58 -2.57", "O 1.96 1.58 -2.57", "Ga 1.71 -3.06 -1.12", "Ga 1.71 3.06 -1.12", "O 3.70 0.00 -0.76", "O -1.61 0.00 3.90", "O -3.38 -1.49 2.07", "O -3.38 1.49 2.07", "O -1.94 -1.52 -3.53", "O -1.94 1.52 -3.53", "O 0.36 0.00 -4.41"], "highest_saddle": ["Mn 0.00 0.00 0.00", "O -1.62 -0.80 0.40", "O 1.52 0.87 -0.65", "O 0.36 0.69 2.17", "O 1.18 -2.10 -0.71", "Ga 2.02 0.87 1.25", "O -1.25 2.18 0.48", "O -0.38 -0.66 -2.50", "Ga -1.99 -0.78 -1.52", "Ga -1.82 0.83 1.80", "Ga 1.71 -0.74 -2.04", "Ga 1.71 -2.25 1.07", "O 2.75 -0.77 1.36", "O 0.28 -2.20 2.27", "Ga -1.74 2.31 -1.31", "Ga -1.67 -2.31 1.68", "O -2.79 0.83 -1.63", "O -0.33 2.28 -2.53", "Ga 1.60 2.38 -1.93", "O -1.77 -0.70 3.02", "Ga 0.17 -0.73 3.69", "O 1.72 0.79 -3.28", "O 3.53 -0.72 -1.57", "O -3.62 0.80 1.32", "O 2.76 2.47 1.37", "O -2.79 -2.36 -1.63", "O -1.25 -3.77 0.49", "Ga -0.22 0.81 -3.97", "O 1.19 3.85 -0.74", "O -1.75 2.30 3.06", "O 1.70 -2.22 -3.31", "Ga 1.64 3.88 1.02", "Ga -1.70 -3.80 -1.28", "Ga 0.16 2.34 3.76", "O -3.56 -2.28 1.35", "Ga -1.58 3.82 1.63", "O 0.30 3.78 2.32", "Ga 1.52 -3.74 -1.89"]}, "warnings_in_any_run_including_those_set_aside": {"cutoff_below_recommended": "The cutoff of 420 eV is below the recommended 500 eV.", "changed_orbitals": "An atom's p, d or f electrons moved to other orbitals or atoms between two SCF runs.", "changed_spin": "The magnetic moment of an atom or the cell changed by 0.3 Bohr magnetons between two SCF runs.", "neb_end_point": "The last end point is at least 0.421 eV higher than another geometry on the same side of the energy maximum, so the barrier from this end point is underestimated."}, "run_times": ["a first look at one charge, with several r²SCAN relaxations side by side, in our DFT code (91 atoms): 700 s on 16 vCPUs (AMD EPYC).", "a stretch of the search, which is many r²SCAN relaxations and elastic bands, in our DFT code, 4 runs (91 atoms): 110 to 6,335 s each on 16 vCPUs (AMD EPYC).", "r²SCAN single point, in our DFT code, 2 runs (91 atoms): 36 to 52 s each on 16 vCPUs (AMD EPYC).", "a stretch of the search, which is many r²SCAN relaxations and elastic bands, in our DFT code, 2 runs (241 atoms): 2,935 to 6,629 s each on 32 vCPUs (AMD EPYC).", "r²SCAN single point, at the higher cutoff and on the finer mesh, in our DFT code, 6 runs (241 atoms): 470 to 767 s each on 16 vCPUs (AMD EPYC, Intel Xeon).", "relaxations in r²SCAN and then in HSE06, in our DFT code, 3 runs (91 atoms): 190 to 203 s each on 16 vCPUs (AMD EPYC).", "elastic bands in r²SCAN and then in HSE06, with their ends' relaxations, in our DFT code, 3 runs (91 atoms): 653 to 890 s each on 16 vCPUs (AMD EPYC).", "HSE06 single point, in our DFT code (91 atoms): 114 s on 16 vCPUs (AMD EPYC)."]}